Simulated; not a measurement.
{"formula": "Cm2CF2", "space_group": "P-3m1", "property": "relaxed structure and formation energy", "method": {"name": "r²SCAN", "program": "dft", "known_error": "On compounds of Pa to Cm in our tests, with or without rVV10, it missed over 50 measured formation enthalpies by 0.07 to 0.08 eV per atom and 147 volumes by 2.2% on average."}, "notes": ["DFT took every step of the relaxation. No distortion of lower symmetry was looked for, except any that an order of spins or orbitals brings, so the crystal may be unstable against one.", "The values with spin–orbit coupling rest on a further run, with no atom moved and the spins started along c. All the others leave it out. With Pa to Cm we haven't tested the coupling's effect on the formation energy against measurement, and it can differ much between functionals and between programs.", "The hull is built from a list of measured and predicted phases of these elements, in the same method. Most of those were relaxed by a learned potential and then loosely by DFT, which in a few left the potential's cell as it was.", "In our tests the cohesive energies of Th to Cm missed by up to 1 eV per atom.", "The density takes Cm's mass number as 247.", "Our list of phases has no other structure of this formula, so none was compared.", "Nearly all the compounds of Cm from which the hull is built are copies of like elements' compounds, so a missing competing phase is likelier than usual.", "Curium has no stable isotope, so this crystal is radioactive.", "Its gap is called direct or indirect in the zone of the magnetic cell, which is twice as large as the crystal's primitive cell and folds its bands.", "The gap in r²SCAN is typically 20 to 30% too narrow, by our tests.", "With spin–orbit coupling a gap in r²SCAN is usually too narrow, so it needn't be nearer the real one than the gap without.", "r²SCAN can choose the wrong magnetic order, or give one to a crystal that really has none."], "values": {"formation_energy_eV_per_atom": -2.412, "energy_above_hull_meV_per_atom": 0, "cohesive_energy_eV_per_atom": 5.8, "band_gap_eV": 1.17, "gap_is_direct": false, "least_direct_gap_eV": 1.24, "density_g_per_cm3": 11.09, "volume_Å3_per_atom": 16.3, "magnetic_order": "antiferromagnetic", "kind_of_order_is_decided_in_this_method": true, "net_moment_μB_per_formula_unit": 0.0, "formation_energy_with_spin_orbit_eV_per_atom": -2.388, "band_gap_with_spin_orbit_eV": 1.05, "dimensions_of_bonding": 3, "is_polar": false, "nearest_neighbours_Å": {"Cm–F": 2.47, "Cm–C": 2.59}, "neighbours": {"Cm": "4 F (3 at 2.47 and 1 at 2.61 Å) and 3 C at 2.59 Å", "C": "6 Cm at 2.59 Å", "F": "4 Cm (3 at 2.47 and 1 at 2.61 Å)"}, "shortest_distances_of_other_pairs_Å": {"Cm–Cm": 3.55}, "lowest_mixture_of_other_formulas": [{"formula": "CmF3", "space_group": "Pnma", "share_of_atoms": 0.533, "formation_energy_eV_per_atom": -4.27, "structure_is_by_analogy": true}, {"formula": "Cm2C", "space_group": "R-3m", "share_of_atoms": 0.267, "formation_energy_eV_per_atom": -0.236, "structure_is_by_analogy": true}, {"formula": "Cm4C5", "space_group": "Pbam", "share_of_atoms": 0.2, "formation_energy_eV_per_atom": -0.255, "structure_is_by_analogy": true}], "energy_above_that_mixture_meV_per_atom": -21}, "structure": {"cell": {"a": 3.788, "c": 6.557}, "sites": [["Cm", "2d", "1/3", "2/3", 0.2129], ["C", "1a", 0, 0, 0], ["F", "2d", "1/3", "2/3", 0.6116]], "relaxed_in": "r²SCAN", "before_relaxation": {"source": "a guess, made by putting other elements into another crystal's structure, with its cell estimated from like compounds, by learned potentials and a fit to DFT's volumes", "space_group": "P-3m1", "cell": {"a": 3.775, "c": 6.604}, "sites": [["Cm", "2d", "1/3", "2/3", 0.2143], ["C", "1a", 0, 0, 0], ["F", "2d", "1/3", "2/3", 0.615]]}}, "notes_on_the_results": {"notes": ["Through its 3 C and 4 F, Cm shares edges with 12 Cm, and corners with 3 Cm.", "The formation energy is relative to antiferromagnetic distorted double hcp Cm, graphite and F₂ molecules.", "The relaxed crystal is itself among the listed phases, one built by analogy with a form of Gd₂CF₂."]}, "run_times": {"relaxation_and_ground_state": ["r²SCAN single point, 11 runs (spin-polarised): from 24 s (5 atoms, 144 k-points) to 1.8 min (10 atoms, 144 k-points, light settings) on 4 vCPUs (Intel Xeon), summing to 9.5 min.", "r²SCAN single point, 2 runs (spin-polarised): 31 s (10 atoms, 288 k-points) and 95 s (20 atoms, 128 k-points, light settings) on 16 vCPUs (Intel Xeon).", "r²SCAN relaxation (5 atoms, 288 k-points, spin-polarised, 8 steps): 91 s on 4 vCPUs (Intel Xeon).", "r²SCAN relaxation (10 atoms, 54 k-points, spin-polarised, 7 steps): 29 s on 16 vCPUs (Intel Xeon).", "r²SCAN single point with band energies, 3 runs (10 atoms, 288 k-points, spin-polarised): from 27 s (bands at 30 k-points) to 46 s (bands at 117 k-points) on 16 vCPUs (Intel Xeon), summing to 1.8 min.", "r²SCAN single point with band energies (10 atoms, 48 k-points, bands at 13 k-points, spin-polarised): 38 s on 4 vCPUs (Intel Xeon).", "r²SCAN+SOC single point with band energies, 2 runs (10 atoms, 48 k-points): 80 s (bands at 13 k-points) and 5.0 min (with a search for the band edges over many further k-points) on 16 vCPUs (Intel Xeon).", "Together these used 3.6 vCPU-hours."]}}